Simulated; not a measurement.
{"film": "amorphous In–Zn oxide (In:Zn = 1:3)", "defect": "one H in an oxygen vacancy", "method": "Plane-wave PAW DFT in VASP 6.6.1, with the potentials In_d, Ga_d_GW, Zn, O and H, at 450 eV, in a periodic amorphous cell of about 72 metal atoms, made self-consistent at the one k-point (¼, ¼, ¼). Each run begins with a rough one in PBEsol, which in a charged cell gives a BRMIX warning, as it starts from neutral atoms. Every run is a single point at a structure that r²SCAN relaxed in our DFT code, in a cell that a learned potential had quenched. A defect's structure is a minimum from a search about one site. It needn't be the lowest there, nor its charge the stable one. The cell has one defect for about 100 O, and a uniform background cancels any charge. Its O are matched to the perfect film's by the least movement, which also names any vacant site, and a distance from the defect is from the nearest of that site and its H. r²SCAN and LAK are meta-GGAs, and HSE06 is a screened hybrid. A shift is a core electron's binding energy, as XPS sees it, less its element's mean in the perfect cell. An initial-state shift has no hole, and is that of the depth of r²SCAN's 1s level, for the metals too. A shift with the hole comes from the cost in total energy of taking an electron from one atom's O 1s, In 3d, Ga 2p or Zn 2p shell and out of the cell, while the valence electrons relax, without spin, and the atoms and the other core electrons are held. That cost less the 1s level's depth is set against its mean over eight O, or two atoms of that metal, drawn at random from the perfect cell, and the difference is added to the initial-state shift. A defect's cell is aligned with the perfect one on the levels of the half of the atoms that lie furthest from the defect. The atoms described are any hydroxyl's O, the nearest metal to any H on metal and, where electrons are trapped, the nearby metal or pair of metals whose spheres gain most s electrons in r²SCAN. Beside an H, those must also match the metals that hold the electrons in our DFT code. If that leaves no O or no metal, the most changed one is added, which is that within 4 Å whose 1s level the defect moves most, up or down. In, Ga and Zn count as bonded to O within 2.65, 2.35 and 2.5 Å, and to H within 2.45, 2.2 and 2.25, and H to O within 1.3.", "film's_making": "The film is modelled by 7 cubic, periodic and stoichiometric cells of 153 atoms, with no surface and no hydrogen of their own. A learned potential cooled each from a melt, at 30 K/ps from 1,900 to 700 K, at no pressure. Most compositions were cooled more slowly, but those like this one then tend to crystallise. 3 more of this film's cells were dropped for beginning to crystallise. r²SCAN relaxed the cells to zero pressure, though a cube keeps a shear stress of about 1 GPa, and aged them: it put a vacancy (neutral, and +2) or a proton at each O, or a hydride beside each metal atom, relaxed, undid that and relaxed again, and kept any form that was over 0.04 eV lower with no O–O or metal–metal bond. A wider search can still find lower ones. A sputtered or ALD film isn't made so, and its structure may differ.", "known_errors": "An initial-state shift can have the wrong sign beside a defect: in our first 450 or so defects, r²SCAN's hole added 0.4 to 1.0 eV at a hydroxyl, and took 0.3 to 1.0 eV from a metal with trapped electrons, 0.2 ± 0.1 from a hydride's metal and 0.1 ± 0.2 from an O beside a vacancy. Beside a charged defect that was alone, with no free carriers, the shifts would be roughly 0.2 eV higher for each positive charge and lower for each negative one, which can be 100% of them, and that isn't added. The few drawn atoms leave the zero of the shifts with a hole unsure by about 0.04 eV, or 8% of a shift of 0.5 eV. In five defects' cells, a cutoff of 600 eV or four k-points moved r²SCAN's shifts by at most 0.01 eV, or 2% of their mean size. Between gases, such shifts were within about 5% of those of PySCF with all electrons, though each metal had only two or three gases. No larger cell was tried, and no second code has repeated a film.", "lab_check": "Against hydroxyls' measured O 1s shifts in eight crystalline hydroxides and oxyhydroxides, r²SCAN's were 14% (0.16 eV) off on average, mostly too small, which passes our bar of 25%. LAK's and HSE06's were 12% off. In amorphous InGaZnO₄, ZnGa₂O₄ and ZnAl₂O₄, seven separations of O 1s from a metal's line, less the same in that metal's own oxide, were 92% (0.23 eV) off in r²SCAN, which misses that bar, though the sources themselves scatter by 0.1 to 0.3 eV. The shifts of metal–metal bonds in GaSe and InSe had the right sign and were 33% too small, but are too few for a test. No shift at a vacancy or a hydride was checked.", "series": "XPS shifts: single H atoms in oxygen vacancies in amorphous In–Zn oxide (In:Zn = 1:3)", "cell": {"name": "cell 1, site 129", "atoms_with_no_defect": "In18 Zn54 O81", "side_Å": 12.35, "film's_density_g/cm³": 6.03}, "charge": "+1", "hydrogen_is": "H on metal", "metals_about_the_vacant_site_in_the_perfect_film": "In3Zn", "atoms_within_4_Å_of_the_defect_or_described_below,_by_their_numbers_in_this_cell,_xyz_in_Å": "the vacant site: -0.21 0.28 -0.50; H 152: 0.00 0.00 0.00; Zn 24: -1.15 0.26 1.32; In 6: 1.85 0.18 0.20; In 17: -0.04 -0.36 -2.48; O 132: -1.86 0.49 -2.09; O 136: -0.94 2.24 0.77; O 119: 1.84 -0.86 -1.77; In 8: -1.79 2.35 -1.14; O 143: -1.29 -2.30 -0.57; Zn 71: -2.74 -0.92 -1.02; O 78: -0.22 -0.42 2.89; O 140: 1.99 2.18 -0.85; O 120: 1.97 -1.88 1.09; O 111: -2.94 -0.27 0.82; O 74: 1.80 1.54 1.95; Zn 18: 0.96 2.87 0.67; In 1: 0.57 -3.21 0.27; O 80: -0.34 2.97 -2.56; Zn 64: 1.72 -1.24 2.94; O 98: -0.78 -3.07 1.98; Zn 39: 0.58 1.27 3.49; O 142: 0.75 0.58 -4.14; O 106: -1.07 -1.91 -3.57; Zn 48: -2.46 -2.94 0.87; O 134: 3.93 0.40 0.10", "atoms": [{"line": "O 1s of atom 136", "is": "the most changed O within 4 Å", "neighbours_(and_how_many_O_each_metal_has)": "Zn at 1.93 Å (4 O), Zn at 2.00 Å (4 O), Zn at 2.07 Å (3 O), In at 2.10 Å (5 O)", "from_the_defect_Å": 2.45, "in_the_perfect_film": "Zn at 1.89 Å (4 O), Zn at 2.02 Å (4 O), In at 2.10 Å (6 O), Zn at 2.14 Å (4 O)", "moved_from_there_Å": 0.16, "initial-state_shift_in_r²SCAN_eV": 0.48, "of_which_the_change_from_the_perfect_film_eV": 0.32, "shift_with_the_hole_eV": {"r²SCAN": 0.51, "LAK": 0.52, "HSE06": 0.53}}, {"line": "Zn 2p of atom 24", "is": "the nearest metal to an H on metal", "neighbours": "O at 1.93, 1.95 and 2.07 Å; H at 1.77 Å; nearest metal Zn at 2.96 Å", "from_the_defect_Å": 1.77, "in_the_perfect_film": "O at 1.95, 1.97, 2.02 and 2.14 Å; nearest metal Zn at 2.97 Å", "moved_from_there_Å": 0.11, "initial-state_shift_in_r²SCAN_eV": 0.5, "of_which_the_change_from_the_perfect_film_eV": 0.33, "shift_with_the_hole_eV": {"r²SCAN": 0.2, "LAK": 0.18, "HSE06": 0.2}}], "other_atoms_within_4_Å": {"columns": "the atom (and its neighbours), its distance from the defect in Å, its initial-state shift in r²SCAN, and the change in that from the perfect film, in eV", "rows": ["In 6 (5 O and 1 H, was 6 O) 1.87 0.03 0.14", "In 17 (4 O, was 5 O) 2.09 0.46 0.28", "O 132 (In2Zn, was In2Zn2) 2.30 0.22 0.04", "O 119 (In3Zn, was In3Zn2) 2.66 -0.05 0.00", "In 8 (5 O, was 6 O) 2.69 0.05 -0.01", "O 143 (InZn3) 2.70 0.01 -0.01", "Zn 71 (4 O) 2.85 0.23 -0.23", "O 78 (InZn3) 2.92 0.02 -0.12", "O 140 (InZn3) 2.93 -0.18 0.17", "O 120 (In2Zn2) 2.93 0.28 -0.17", "O 111 (InZn2, was InZn3) 3.06 -0.11 -0.09", "O 74 (InZn3) 3.06 -0.35 0.01", "Zn 18 (4 O) 3.08 0.00 0.04", "In 1 (5 O) 3.28 0.31 -0.01", "O 80 (InZn3) 3.40 0.13 0.15", "Zn 64 (4 O) 3.63 0.05 -0.09", "O 98 (In3Zn) 3.74 -0.16 -0.07", "Zn 39 (4 O) 3.76 -0.35 -0.12", "O 142 (InZn3) 3.78 0.30 0.12", "O 106 (InZn3) 3.87 0.42 0.00", "Zn 48 (4 O) 3.93 0.11 0.03", "O 134 (In3Zn) 3.95 0.06 0.09"]}, "initial-state_shifts_in_r²SCAN_of_the_cell's_80_O": {"mean_change_from_the_perfect_film_of_the_14_within_4_Å_eV": 0.03, "greatest_eV": {"here": 0.68, "at_the_same_sites_in_the_perfect_film": 0.66}, "number_over_+0.8_eV": {"here": 0, "at_the_same_sites_in_the_perfect_film": 0}}, "rough_addition_to_the_shifts_beside_the_defect_if_it_were_alone,_with_no_background_or_free_carriers,_as_a_point_charge_in_the_film's_calculated_static_permittivity_eV": 0.2, "mean_seconds_for_one_hole_on_16_vCPUs,_with_the_last_two_starting_from_r²SCAN's_orbitals": {"the start in PBEsol": 142, "r²SCAN": 249, "LAK": 432, "HSE06": 1634}, "run_times": ["r²SCAN ground state, with core levels and field gradients, in VASP, 2 runs (153 atoms): 464 to 481 s each on 16 vCPUs (AMD EPYC).", "single points with a core hole in r²SCAN, then LAK, then HSE06, in VASP, 2 runs (153 atoms): 1,898 to 3,017 s each on 16 vCPUs (Intel Xeon).", "LAK ground state, with core levels and field gradients, in VASP (153 atoms): 636 s on 16 vCPUs (AMD EPYC).", "HSE06 ground state, with core levels and field gradients, in VASP (153 atoms): 2,156 s on 16 vCPUs (AMD EPYC)."]}